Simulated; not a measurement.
{"formula": "PaTl3Po4", "space_group": "Cmmm", "property": "a calculation that gave no result", "of": {"calculation": "an absorption spectrum with spin–orbit coupling", "settings": {"gap": "HSE06", "wavelength": 589, "thickness": 500}}, "method": {"name": "an absorption spectrum with spin–orbit coupling, for the crystal as relaxed in r²SCAN+rVV10", "program": "dft"}, "notes": ["The remaining notes are on the crystal's structure and ground state.", "Nearly all the compounds of Po from which the hull is built are copies of like elements' compounds, so a missing competing phase is likelier than usual.", "Few compounds of Pa have been made, so a missing competing phase is likelier than usual.", "The ground state's two gaps alone don't show whether spin–orbit coupling has inverted the bands.", "Without spin–orbit coupling, the gap in r²SCAN+rVV10 of a compound of Pb, Bi or Po can be far wider than the real one, as it is in PbTe and Bi₂Te₃.", "With spin–orbit coupling a gap in r²SCAN+rVV10 is usually too narrow, unless the bands are inverted, so it needn't be nearer the real one than the gap without."], "structure": {"cell": {"a": 9.827, "b": 13.385, "c": 4.6}, "sites": [["Pa", "2a", 0, 0, 0], ["Tl", "2b", 0.5, 0, 0], ["Tl", "4f", 0.25, 0.25, 0.5], ["Po", "4h", 0.2198, 0, 0.5], ["Po", "4i", 0, 0.2255, 0]], "relaxed_in": "r²SCAN+rVV10", "starting_structure": "a guess, made by putting other elements into another crystal's structure, with its cell estimated from like compounds, by learned potentials and a fit to DFT's volumes"}, "ground_state": {"method": "r²SCAN+rVV10", "program": "dft", "energy_above_hull_meV_per_atom": 22, "magnetic_order": "none"}, "notes_on_the_results": {"notes": ["With spin–orbit coupling r²SCAN's bands have no gap, against 0.12 eV without it, and a metal's spectrum with the coupling hasn't been set up here."]}, "run_times": {"this_calculation": ["r²SCAN single point, 2 runs (8 atoms): 18 s (32 k-points) and 51 s (120 k-points) on 4 vCPUs (Intel Xeon).", "r²SCAN single point with band energies (8 atoms, 80 k-points, bands at 87 k-points): 17 s on 16 vCPUs (Intel Xeon).", "r²SCAN single point with band energies (8 atoms, 80 k-points, bands at 9 k-points): 32 s on 4 vCPUs (Intel Xeon).", "r²SCAN+SOC single point with band energies (8 atoms, 54 k-points, with a search for the band edges over many further k-points): 3.4 min on 16 vCPUs (AMD EPYC).", "Together these used 65 vCPU-minutes."]}}